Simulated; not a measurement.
{"formula": "MgInAlF6", "space_group": "P312", "property": "lattice thermal conductivity", "of": {"temperature_K": 600}, "method": {"name": "the phonons' Boltzmann equation with three-phonon, four-phonon and isotope scattering, and wave-like tunnelling between branches, on forces from r²SCAN", "program": "The DFT code, phono3py 4.13 and FourPhonon 1.3, with our own scripts for the force constants", "known_error": "In our tests near 300 K, some in PBEsol, crystals that were too anharmonic for this method or had imaginary modes came out at 0.3 to 4 times the measured value."}, "notes": ["The crystal is taken as perfectly ordered, and any mixing of its elements on one kind of site, as in a solid solution, would usually lower the conductivity, and greatly if their masses differ widely.", "Wavevectors q are in the reciprocal axes of the conventional cell.", "The remaining notes are on the crystal's structure and ground state.", "The gap of a halide in r²SCAN is typically 25 to 35% too narrow, by our tests."], "caution": "Some of these results are doubtful; see the notes after them.", "structure": {"cell": {"a": 5.108, "c": 6.015}, "sites": [["Mg", "1a", 0, 0, 0], ["In", "1d", "1/3", "2/3", 0.5], ["Al", "1e", "2/3", "1/3", 0], ["F", "6l", 0.3584, 0.0568, 0.8297]], "relaxed_in": "r²SCAN", "starting_structure": "a calculated one from the Alexandria database"}, "values": {"conductivity_W_per_m_K": null}, "ground_state": {"method": "r²SCAN", "program": "dft", "energy_above_hull_meV_per_atom": 49, "magnetic_order": "none"}, "notes_on_the_results": {"notes": ["The conductivity isn't settled, since at 600 K the calculated widths of its phonons are on average 13.8% of their frequencies, and we trust this perturbation theory only up to 8%. Without four-phonon scattering, whose calculated rates are unsure once they are so high, the mean width would be 5.7%. The fitted force constants give no imaginary phonon.", "The solution itself came to 0.98 W/(m K), as a mean over directions. That and the figures below may be far off, and count as no values. In our tests, crystals that were too anharmonic mostly came out at 0.4 to 0.9 times their measured conductivities, but CuI at 4 times. The force constants were fitted to the forces in 158 randomly displaced supercells, with Born charges found by perturbation theory with r²SCAN.", "By direction, the solution came to 1.27 W/(m K) in the plane of a and b, and 0.38 along c.", "The heat capacity is 2.59 MJ/(m³ K). In displacements as large as classical thermal motion's, the cubic forces are 24% of the harmonic ones. The strongest bonds set that figure, which says little of a loosely held atom. Over all the modes, most of which carry little heat, the phonons' widths are on average 13.8% of their frequencies, and would be 5.7% without four-phonon scattering. Four-phonon collisions make 37% of the scattering of those that carry the heat.", "Half of the heat is carried by phonons below 151 cm⁻¹, and nine tenths below 390, in a spectrum that reaches 683. Half is carried by free paths of over 0.92 nm, in modes that hold 6.5% of the heat capacity. Half is carried by phonons that are faster than 2.1 km/s, and half by those that live longer than 0.42 ps. These medians follow whichever modes still carry the heat, so more scattering can raise them. Those figures are of the mean over directions. In the worst one, half of the heat is carried by modes that hold 1.1% of the heat capacity, and the carriers' velocities have a median component that way of 1.3 km/s, and their lifetimes a median of 0.47 ps. In the best, those are 3.9%, 1.8 km/s and 0.42 ps.", "By frequency, in steps of 100 cm⁻¹ from zero, the shares of the heat are 31, 34, 15, 11, 2 and 3%, with 4% above 600. By branch, counted from the lowest at each wavevector, the first 6 carry 4, 6, 7, 7, 5 and 15%, and the other 21 together 56%.", "These are the 8 modes with the largest shares of the heat on this mesh of 1,089 wavevectors, each with its number of equivalent wavevectors, its frequency, speed and lifetime, and their joint share: branch 3 at q = (1/11, 0, 0), ×6, 33 cm⁻¹, 4.3 km/s, 3.1 ps, 3.7%; branch 1 at q = (1/11, 0, 1/9), ×12, 20 cm⁻¹, 2.1 km/s, 3.8 ps, 1.9%; branch 2 at q = (1/11, 0, 1/9), ×12, 21 cm⁻¹, 2.1 km/s, 3.9 ps, 1.8%; branch 2 at q = (1/11, 0, 0), ×6, 17 cm⁻¹, 2.3 km/s, 5.0 ps, 1.8%; branch 4 at q = (1/11, 0, 4/9), ×12, 56 cm⁻¹, 3.5 km/s, 1.0 ps, 1.0%; branch 6 at q = (3/11, 0, 4/9), ×12, 119 cm⁻¹, 4.5 km/s, 0.60 ps, 1.0%; branch 3 at q = (1/11, 0, 1/9), ×12, 37 cm⁻¹, 3.4 km/s, 0.77 ps, 0.9%; branch 6 at q = (2/11, 1/11, 4/9), ×12, 105 cm⁻¹, 4.3 km/s, 0.56 ps, 0.8%. The modes nearest Γ also stand for the longer waves that the mesh misses, so their shares, and those of the lowest frequencies, depend on the mesh. The four-phonon rates are sampled at random, so the lifetime and share of a mode that is scattered mostly that way can be far off.", "It would be 40% higher without four-phonon scattering, the same with one isotope of each element, and the same by relaxation times. Tunnelling between modes gives 51% of it, or 0.50 W/(m K), which is left out of the shares of the heat above. Our own correction for the longest sound waves, which phono3py's mesh samples poorly, gives 2% of the conductivity. In grains of 100 nm, whose walls scatter every phonon, it is 0.97 W/(m K), or 99% as much. That includes 0.50 W/(m K) of tunnelling, which was calculated again with the walls' scattering added to the modes' widths. Of the heat in those grains, tunnelling aside, half is carried below 153 cm⁻¹ and nine tenths below 392, and the lowest three branches carry 16%. With tunnelling, the conductivity within such a grain is 1.26 W/(m K) along a, 1.26 along b and 0.38 along c. Tunnelling isn't calculated again for the mean values without four-phonon scattering and with one isotope of each element, but is held at 0.50 W/(m K).", "By the fitted force constants, the lowest optical mode at Γ is 50 cm⁻¹, moving the atoms mostly along c, with 58% of its kinetic energy on In and 36% on F; and the lowest mode of the waves that double the cell, at M, is 31 cm⁻¹, moving the atoms mostly along c, with 88% of its kinetic energy on In. Under 40 cm⁻¹ the fit can be off by tens of cm⁻¹, and can hide a weak instability. A mode can be low because its atoms are heavy, so these shares needn't show which atom is held most loosely.", "At 600 K its phonons are strongly damped. Heat then also shifts their frequencies, which is left out, and can change the value by a third or more.", "A separate calculation of its harmonic spectrum, by frozen waves, found no imaginary mode at its own wavevectors."]}, "run_times": {"this_property": ["Drawing of randomly displaced supercells: 1 s on 4 vCPUs (Intel Xeon).", "r²SCAN single point, 160 runs: from 8 s (27 atoms, 6 k-points) to 24 s (45 atoms, 2×2×2 k-mesh) on 4 vCPUs (AMD EPYC), summing to 39 min.", "r²SCAN single point, 2 runs (45 atoms, 12 k-points): 10 s each on 16 vCPUs (AMD EPYC).", "r²SCAN DFPT permittivity and Born charges with their ground state (9 atoms, 81 k-points, further k-points of its own for the field's response): 19 s on 4 vCPUs (AMD EPYC).", "phono3py and FourPhonon, phonon Boltzmann transport with three-phonon scattering and randomly sampled four-phonon processes, after a fit of force constants to given forces (9 atoms, 1,089 three-phonon q-points): 4.5 min on 16 vCPUs (AMD EPYC).", "Together these used 4.0 vCPU-hours."]}}